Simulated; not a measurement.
{"property": "capture of carriers at a defect's level", "host": "wurtzite AlN", "formula": "AlN", "space_group": "P6_3mc", "defect": "Sc on a site of Al next to Zr on a site of Al", "symbol": "Sc_Al–Zr_Al", "level": "(+1/0)", "series": ["Capture at the levels of Sc_Al–Zr_Al in wurtzite AlN", "Capture at the (+1/0) level of Sc_Al in wurtzite AlN, alone and with a neighbouring defect", "Capture at the (+1/0) level of Zr_Al in wurtzite AlN, alone and with a neighbouring defect"], "method": "Every value is calculated by DFT, and not measured, in our plane-wave PAW DFT code. Each is under its method's name: the screened hybrid HSE06; DD-r²SCAN, which is r²SCAN with a share of 1/ε∞ = 0.236 of unscreened exact exchange; the middle-range hybrid HISS; or plain r²SCAN, whose gap is too narrow. The cell has 160 sites, on r²SCAN's lattice, with one mean-value k-point and smooth cutoffs centred on 480 eV (HSE06 and HISS) and 510 eV (DD-r²SCAN and r²SCAN). Each charge's start came from a search of many sites, shapes and spins in r²SCAN and HSE06, on an earlier build. HSE06 relaxed those starts. To find two states that a downhill path joins, one charge's structure is then given the other charge and relaxed. Each method relaxed both states at those spins, and followed each along the line through the minima, with closed shells kept unpolarised. Lower electronic states were searched for at both minima's structures, and not at the other points. The points take a looser SCF tolerance than the default, which moved a test's energy by under 0.2 meV. Where the carrier leaves its orbital on the defect, the difference of the two curves is extended as a straight line. Levels have Kumagai and Oba's correction (Phys. Rev. B 89, 195205), and count from that method's own band edges. The ions beyond the cell are added, as a second vibration that a point charge displaces, to the relaxation energies, Huang–Rhys factors, light, barriers and cross-sections. Cross-sections follow Alkauskas, Yan and Van de Walle (Phys. Rev. B 90, 075202), on each method's anharmonic curves. All take HSE06's electron–phonon coupling with the bands within 26 meV of the edge, uncorrected for the cell's charge, and a point charge's Sommerfeld factor at HSE06's harmonic mean mass. That analysis is by our own code. There is no spin–orbit coupling, dispersion term, vibrational entropy or narrowing of the gap by vibrations.", "lab_check": {"result": "This kind missed most of the marks that were set before it was compared with measurements. Only its levels passed. The figures are HSE06's, mostly for Si, Ge and GaN, and no gate oxide or silicon nitride was checked.", "levels": "Passed in HSE06 and DD-r²SCAN, and missed in the other two. 55 of 57 were found, and missed by 0.13 eV on average (10% of the gap), and by up to 0.67. DD-r²SCAN's missed by 0.13, HISS's by 0.18 and r²SCAN's by 0.28. Differences within a host missed by 0.14 eV, which is 90% of their mean size, though those over 0.2 eV had the right sign in 93% of pairs. The only three in oxides (Ga₂O₃ and ZnO) were all about 0.4 eV too shallow (34 to 71% of their depth). HSE06's gaps of GaN and AlN are 8% too narrow, and the other hybrids' 5 to 16% too wide. Oxides' gaps may be further off.", "relaxation_energies": "Missed. 20 were too large by 0.17 eV on average (53% of the measured mean), as an offset and not a factor, and the other hybrids' were larger still. In GaN about 0.07 eV of that comes from how the measured ones are defined. Changes within a host were good to 28%, and those over 0.1 eV had the right sign in 96% of pairs. Ten phonon energies were 37% too low, largely as they leave out the ions beyond the cell.", "light": "Missed. All 16 energies were too low, by 0.45 eV on average (17%; DD-r²SCAN's missed by 12% and HISS's by 11%) and by up to 1.3 in ZnO, though changes over 0.2 eV within a host all had the right sign. Ten widths in GaN were within 11% on average, but their order was unreliable.", "cross_sections": "Missed badly. 30 of 44 got a value. The 16 that release under three times their relaxation energy were off by a median factor of 10, and by up to 10⁵. The other 14 were off by a median factor of about 6,000, and by up to 10¹⁰ or more, nearly all too low, as were all 7 at attractive centres.", "barriers": "Missed. The cross-sections' own had a value for only 11, which missed by 0.02 eV on average, or as much as their size. Of the 16 classical barriers on the curves, 8 were under 0.1 eV, and the rest were 0.12 to 2.3 eV. So a high barrier or a small cross-section here doesn't show that the real capture is slow."}, "known_error": "A random sample, of 69 levels of 25 defects, was repeated in HSE06 in a cell about twice as large, at one k-point. In gaps over 2 eV the levels moved by 0.3% of the gap on average, the relaxation energies by 1.5% of their mean and the barriers by 5% of theirs. In narrower gaps those were 1.3%, 7% and 27%, the last mostly in a few cases. Cross-sections typically moved under twofold, but at worst by over 10⁵ (in Ge). By the later, fuller set of those repeats, about one in nine distances between the minima, and one in seven Huang–Rhys factors, moved by 10% or more. Searching 26 crossings in all coordinates changed their barriers by about 20% of their mean, and lowered 5 by over 0.1 eV. In a small cell, VASP's HSE06 repeated 172 sums of the two relaxation energies to 0.3% of their mean in the wider gaps, and to 0.5% in the narrower. In one more it ended in another electronic state, and was 55% higher. A barrier that rests on an extended curve is rough. Searching 61 defects again, with three times the random moves, found a lower state at 7 of their 183 stable charges (4%).", "definitions": "Q is the mass-weighted distance along the straight line from the higher charge's minimum (x = 0) to the lower's (x = 1). A charge's relaxation energy is its energy at the other's structure above its own minimum. Its phonon energy is from the cell's curvature along Q about that minimum, and its Huang–Rhys factor counts the phonons in its relaxation. A barrier on the curves is the least classical energy at which the two states meet, with the carrier at its band's edge. Tunnelling or a crossing off the line can make a real activation energy far lower, and a repulsive centre's field adds to it. Marcus's is (released − λ)²/4λ, for the mean relaxation energy λ, where the two are within twofold. A capture is inverted if it releases more than the final charge's relaxation energy. Light's energies are vertical ones, between the level and that band's edge. They're given where they lie in the gap and both charges keep the carrier on the defect, and don't show that it glows. A width is at half height, for a Gaussian. It takes one vibration along the line for all those in the cell, and so is narrower than they would give wherever soft and stiff ones both take part. A cross-section is for direct capture by many phonons alone, into one final structure, and is the coefficient over √(3kT/m), with the density-of-states mass. It leaves out capture through excited or hydrogen-like states, other vibrations, Auger capture and light, so a real one can be far larger. The carrier is taken to be in its band, though many oxides trap holes by themselves. A host's atom between the sites, with an empty site beside it, has sometimes just swung aside by about 1 Å, with its bonds whole. A small v is a vacancy.", "notes_with_values_in_HSE06_unless_they_name_another_method": ["Some of these results are doubtful; see the notes after them."], "band_gap_eV": {"HSE06": 5.59, "DD-r²SCAN": 6.65, "HISS": 6.62, "r²SCAN": 4.91}, "level_above_valence_band_eV": {"HSE06": 4.28, "DD-r²SCAN": 4.76, "HISS": 4.76, "r²SCAN": 3.7}, "distance_between_the_minima_u½Å": {"HSE06": 1.77, "DD-r²SCAN": 1.81, "HISS": 1.81, "r²SCAN": 1.76}, "longest_move_of_an_atom_Å": {"HSE06": 0.13, "DD-r²SCAN": 0.14, "HISS": 0.14, "r²SCAN": 0.13}, "part_of_each_relaxation_energy_from_ions_beyond_the_cell_eV": 0.2, "states": [{"charge": 1, "net_spin_μB": 0, "structure_in_HSE06": "One Zr lies on a 4-fold site of Al, with 5 N at 2.01 to 2.94 Å. One Sc lies on a 4-fold site of Al, with 4 N at 2.01 to 2.06 Å. Those two atoms are 3.24 Å apart.", "relaxation_energy_eV": {"HSE06": 0.9, "DD-r²SCAN": 0.97, "HISS": 0.99, "r²SCAN": 0.88}, "phonon_energy_meV": {"HSE06": 43, "DD-r²SCAN": 44, "HISS": 45, "r²SCAN": 43}, "Huang_Rhys_factor": {"HSE06": 18.0, "DD-r²SCAN": 19.0, "HISS": 19.0, "r²SCAN": 18.0}}, {"charge": 0, "net_spin_μB": 1, "structure_in_HSE06": "One Zr lies on a 4-fold site of Al, with 4 N at 2.04 to 2.12 Å. One Sc lies on a 4-fold site of Al, with 4 N at 2.05 to 2.10 Å. Those two atoms are 3.02 Å apart.", "relaxation_energy_eV": {"HSE06": 0.82, "DD-r²SCAN": 0.91, "HISS": 0.91, "r²SCAN": 0.81}, "phonon_energy_meV": {"HSE06": 44, "DD-r²SCAN": 45, "HISS": 45, "r²SCAN": 43}, "Huang_Rhys_factor": {"HSE06": 16.0, "DD-r²SCAN": 17.0, "HISS": 18.0, "r²SCAN": 16.0}}], "electron_capture": {"reaction": "Sc_Al–Zr_Al(+1) + e⁻ → Sc_Al–Zr_Al(0)", "centre": "attractive", "energy_released_eV": {"HSE06": 1.31, "DD-r²SCAN": 1.89, "HISS": 1.86, "r²SCAN": 1.2}, "barrier_rests_on_an_extended_curve_in": "HSE06, DD-r²SCAN, HISS and r²SCAN", "barrier_on_the_curves_eV": {"r²SCAN": 0.06}, "Marcus's_barrier_eV": {"HSE06": 0.06, "DD-r²SCAN": 0.24, "HISS": 0.21, "r²SCAN": 0.04}, "emitted_light_eV": {"HSE06": 0.49, "DD-r²SCAN": 0.98, "HISS": 0.94, "r²SCAN": 0.39}, "its_width_at_0_K_eV": {"DD-r²SCAN": 0.5, "HISS": 0.5}, "absorbed_light_that_frees_the_carrier_eV": {"HSE06": 2.21, "DD-r²SCAN": 2.86, "HISS": 2.84, "r²SCAN": 2.09}, "doubts_on_the_cross_section": "With the coupling at Sc_Al–Zr_Al(+1) instead, HSE06 gives 2.1e-15 cm². An attractive centre often captures much faster through its hydrogen-like states.", "direct_multiphonon_cross_section_at_300_K_cm²": {"HSE06": 2e-17, "DD-r²SCAN": 2.9e-19, "HISS": 4.5e-19, "r²SCAN": 4.1e-17}, "its_range_among_the_hybrids_in_decades": 1.8, "in_HSE06": {"coupling_eV_per_u½Å": 0.0017, "coupling_taken_at": "Sc_Al–Zr_Al(0)", "Sommerfeld_factor_at_300_K": 11.0, "coefficient_at_300_K_cm³_per_s": 4.3e-10, "cross_section_cm²": {"150 K": 3.1e-17, "450 K": 1.8e-17}, "its_activation_energy_near_300_K_eV": -0.01}}, "hole_capture": {"reaction": "Sc_Al–Zr_Al(0) + h⁺ → Sc_Al–Zr_Al(+1)", "centre": "neutral", "energy_released_eV": {"HSE06": 4.28, "DD-r²SCAN": 4.76, "HISS": 4.76, "r²SCAN": 3.7}, "barrier_on_the_curves_eV": {"HSE06": "over 2.5", "DD-r²SCAN": "over 2.5", "HISS": "over 2.5", "r²SCAN": "over 2.5"}, "Marcus's_barrier_eV": {"HSE06": "over 2.5", "DD-r²SCAN": "over 2.5", "HISS": "over 2.5", "r²SCAN": 2.41}, "emitted_light_eV": {"HSE06": 3.38, "DD-r²SCAN": 3.79, "HISS": 3.77, "r²SCAN": 2.82}, "its_width_at_0_K_eV": {"HSE06": 0.54, "DD-r²SCAN": 0.56, "HISS": 0.56, "r²SCAN": 0.53}, "absorbed_light_that_frees_the_carrier_eV": {"HSE06": 5.1, "DD-r²SCAN": 5.66, "HISS": 5.68, "r²SCAN": 4.51}, "doubts_on_the_cross_section": "In HSE06 the capture releases over three times its relaxation energy, where one vibration gives far too little, and other routes usually take over.", "direct_multiphonon_cross_section_at_300_K_cm²": {"HSE06": "under 1e-24", "DD-r²SCAN": "under 1e-24", "HISS": "under 1e-24", "r²SCAN": "under 1e-24"}, "in_HSE06": {"coupling_eV_per_u½Å": 0.0059, "coupling_taken_at": "Sc_Al–Zr_Al(+1)", "Sommerfeld_factor_at_300_K": 1.0}}, "agreement_between_methods": {"the_level_lies": {"in the gap's upper half": "HSE06, DD-r²SCAN, HISS and r²SCAN"}, "the_lower_barrier_on_the_curves_is": {"the electron's": "HSE06, DD-r²SCAN, HISS and r²SCAN"}, "the_electron's_capture_is": {"inverted": "HSE06, DD-r²SCAN, HISS and r²SCAN"}, "the_hole's_capture_is": {"inverted": "HSE06, DD-r²SCAN, HISS and r²SCAN"}, "range_of_λ_among_the_hybrids_as_percent_of_its_mean": 10}, "atoms_in_HSE06": {"orbital_that_takes_the_carrier": "By Löwdin's projections at x = 0.5 and one k-point, which can make like atoms differ, it has 34% on Zr1 (mostly d), 28% on Sc1 (mostly d), 7% on Al3 (mostly p) and 6% on N3 (mostly p), and 2% on the half of the atoms that is furthest from the defect.", "bonds_and_near_distances_that_change_most_Å_from_+1_to_0": ["Zr1–Sc1 3.24 → 3.02", "N3–Zr1 2.021 → 2.118", "N2–Sc1 2.010 → 2.096", "N8–Zr1 2.941 → 3.015", "N9–Sc1 2.978 → 3.041", "Al1–N1 1.891 → 1.843", "N1–Al2 1.871 → 1.829"], "columns": "atom | place at x = 0, in Å from the defect's middle | move to x = 1, in Å | moments at x = 0 and 1, in μB | Bader charges likewise", "nearest_atoms": ["Zr1 | -0.81 -1.40 -0.01 | 0.10 0.05 0.04 | 0.00 0.33 | 2.34 2.06", "Sc1 | 0.81 1.40 0.01 | -0.03 -0.13 0.04 | 0.00 0.27 | 1.93 1.80", "N1 | -0.92 0.51 -0.62 | -0.07 0.02 -0.07 | 0.00 0.04 | -2.11 -2.16", "N2 | 0.77 3.33 -0.58 | -0.01 -0.04 0.02 | 0.00 0.01 | -2.33 -2.37", "N3 | -2.50 -2.35 -0.58 | 0.01 0.03 0.01 | 0.00 0.03 | -2.26 -2.33", "N4 | 2.45 0.35 -0.57 | 0.05 0.01 -0.03 | 0.00 0.03 | -2.34 -2.38", "N5 | 0.91 -2.33 -0.58 | 0.02 -0.05 -0.04 | 0.00 0.02 | -2.27 -2.31", "N6 | -0.79 -1.36 2.05 | -0.01 -0.02 0.06 | 0.00 0.02 | -2.28 -2.31", "N7 | 0.77 1.33 2.07 | 0.01 0.02 0.06 | 0.00 0.02 | -2.34 -2.37", "N8 | -0.79 -1.38 -2.95 | 0.01 0.00 -0.03 | 0.00 0.00 | -2.47 -2.48", "N9 | 0.78 1.35 -2.97 | 0.00 -0.01 -0.03 | 0.00 0.00 | -2.48 -2.48", "Al1 | -0.82 0.47 -2.51 | -0.02 0.00 -0.02 | 0.00 0.01 | 2.49 2.49", "Al2 | -2.42 1.39 0.07 | -0.01 0.00 -0.01 | 0.00 0.01 | 2.48 2.48", "Al3 | 2.42 -1.40 0.07 | -0.05 0.04 0.00 | 0.00 0.07 | 2.48 2.47"]}, "curves_in_HSE06": {"columns": "x | Q in u½Å | the cell's energy in eV above its own minimum, of Sc_Al–Zr_Al(+1) | of Sc_Al–Zr_Al(0). Brackets mark a point that the curve leaves out, as one charge's electrons are changing their state there or before it, and a dash one that wasn't obtained.", "points": ["-1.89 | -3.34 | 2.606 | –", "-1.39 | -2.47 | 1.404 | –", "-0.92 | -1.62 | 0.603 | –", "-0.45 | -0.79 | 0.141 | (1.091)", "0.00 | 0.00 | 0.000 | 0.616", "0.25 | 0.44 | 0.044 | 0.366", "0.50 | 0.89 | 0.176 | 0.169", "0.75 | 1.33 | 0.396 | 0.044", "1.00 | 1.77 | 0.703 | 0.000", "1.45 | 2.57 | 1.476 | 0.150", "1.90 | 3.36 | 2.513 | 0.610", "2.35 | 4.15 | 3.839 | 1.407", "2.81 | 4.98 | 5.511 | 2.606"]}, "host_crystal": {"primitive_cell_Å": ["3.1071 0.0000 0.0000", "-1.5536 2.6908 0.0000", "0.0000 0.0000 4.9789"], "supercell_matrix": [[-4, 0, 0], [1, -2, 2], [2, 5, 0]], "nearest_image_Å": 12.4, "means_over_directions_in_r²SCAN": {"optical_permittivity": 4.24, "static_permittivity": 8.23, "mean_longitudinal_optical_phonon_meV": 113}, "masses_of_one_band_and_valley_in_HSE06": {"electron": {"density_of_states": 0.3, "harmonic_mean": 0.3}, "hole": {"density_of_states": 1.6, "harmonic_mean": 0.64}}}, "notes_on_the_results": {"notes_with_values_in_HSE06_unless_they_name_another_method": ["This Sc_Al–Zr_Al(+1) lies 0.06 eV above the lowest that was found at that charge. The level between the two charges' lowest states is at 4.34 eV from the valence band's edge."]}, "run_times": ["HSE06 relaxation and search for lower electronic states in our DFT code, 3 runs (160 atoms): 21 to 31 s each on one H100.", "HSE06 in our DFT code: both charges' relaxations, the points of both curves, and the searches for lower electronic states (160 atoms): 115 s on one H100.", "HSE06 relaxation of the perfect supercell, and band edges in the primitive cell, in our DFT code (160 atoms): 16 s on one H200.", "HSE06 electron–phonon couplings with the band edges in our DFT code (160 atoms): 83 s on one H100.", "DD-r²SCAN in our DFT code: both charges' relaxations, the points of both curves, and the searches for lower electronic states (160 atoms): 163 s on one H100.", "DD-r²SCAN relaxation of the perfect supercell, and band edges in the primitive cell, in our DFT code (160 atoms): 17 s on one H200.", "HISS in our DFT code: both charges' relaxations, the points of both curves, and the searches for lower electronic states (160 atoms): 188 s on one H100.", "HISS relaxation of the perfect supercell, and band edges in the primitive cell, in our DFT code (160 atoms): 34 s on one H200.", "r²SCAN in our DFT code: both charges' relaxations, the points of both curves, and the searches for lower electronic states (160 atoms): 399 s on 32 vCPUs (Intel Xeon 6975P-C).", "r²SCAN relaxation of the perfect supercell, and band edges in the primitive cell, in our DFT code (160 atoms): 12 s on one H200."]}